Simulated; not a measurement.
{"formula": "CuSi", "space_group": "Immm", "property": "orbital make-up of the electronic states", "method": {"name": "r²SCAN, with Löwdin's projections of the states", "program": "our DFT code", "known_error": "In our tests on 61 crystals, our DFT code and VASP agreed within 0.05 eV on a centre and 1 point on a share nine times in ten, but another choice of orbitals often changes a share by 10 to 60% of itself, and typically moves a centre by 0.1 eV, or by 0.3 for an early metal's d and 0.7 for a metal's p."}, "notes": ["Our DFT code projects the states on free atoms' orbitals, made orthogonal by Löwdin's method, and our own script averages over energy, so counts and shares are approximate.", "A shell's centre is the mean energy of the middle 80% of its filled states, over all its element's atoms, and its marks are the means around their 10% and 90% points. Its count includes its share of the bonds, so a formally empty shell has one too.", "Energies are from the Fermi level, and states are counted down to −12 eV, or −17 for Si 3p. A shell may have gaps between its marks, so its centre is a mean and needn't be a level. Weight in a distant band can pull a mark far out, and the centre too.", "Densities of states are of both spins, and are converged to about 5%, except beside narrow peaks and in dips. Those at the Fermi level are averaged over about 0.1 eV, so beside a steep edge they take in its tail.", "The rest of the states lies in shells that aren't named, such as most elements' outer s, or in no orbital, as between the atoms. Most metals' empty p shells aren't projected on, so their neighbours' counts and shares take in part of that weight."], "values": {"filled_shells": {"Cu 3d": {"electrons_per_atom": 9.7, "centre_eV": -4.13, "lower_mark_eV": -5.5, "upper_mark_eV": -2.9}, "Si 3p": {"electrons_per_atom": 3.1, "centre_eV": -4.5, "lower_mark_eV": -9.2, "upper_mark_eV": -1.1}}, "states_at_the_fermi_level_per_eV_per_atom": 0.24, "mean_states_per_eV_per_atom_in_ranges_from_the_fermi_level": {"−1.5 to 0 eV": 0.29, "−0.3 to 0 eV": 0.22, "0 to 0.3 eV": 0.25, "0 to 1.5 eV": 0.32}, "shares_at_the_fermi_level_percent": {"Si 3p": 50, "Cu 3d": 17, "the rest": 33}, "states_at_the_fermi_level_per_eV_per_atom_of_its_element": {"Cu 3d": 0.082, "Si 3p": 0.24}}, "structure": {"cell": {"a": 2.512, "b": 3.641, "c": 12.084}, "sites": [["Cu", "4i", 0, 0, 0.1817], ["Si", "4i", 0, 0, 0.4007]], "relaxed_in": "r²SCAN", "starting_structure": "a calculated one from the Alexandria database"}, "ground_state": {"method": "r²SCAN", "program": "our DFT code", "energy_above_hull_meV_per_atom": 127, "magnetic_order": "none"}, "notes_on_the_results": {"notes": ["Within 1.5 eV of the Fermi level the density of states, per eV and atom and averaged over about 0.1 eV, is highest (0.42) at the lower end of that range. Within 1.5 eV of the Fermi level it is lowest (0.21) at −0.20 eV."]}, "run_times": {"this_property": ["Our DFT code, r²SCAN single point with density of states (4 atoms, 14×14×14 k-mesh, 27×27×27 k-mesh for the density of states): 36 s on 16 vCPUs (AMD EPYC)."]}}